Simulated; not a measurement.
{"formula": "AgInO2", "space_group": "R-3m", "property": "point defect", "of": {"defect": "interstitial Ag"}, "method": {"name": "HSE06 supercell at one k-point, with the atoms held where r²SCAN left them after a search in PBEsol, and corrected for its size", "program": "VASP 6.6.1, with our DFT code for the band gap and the permittivities, and pydefect 0.10.1 for the correction", "known_error": "This sort of defect wasn't checked systematically, but donors' levels deeper than 0.1 eV were 0.3 eV from measured ones on average, and anion vacancies' 0.5 eV."}, "notes": ["Charges from +3 to −1 were calculated, in a supercell of 64 atoms whose images lie 9.9 Å apart. There, at one k-point, VASP relaxed eight defect structures with PBEsol, and then, with r²SCAN, the best at each charge that the defect held. A relaxation stops, often at its first step in the second functional, once it is predicted to gain under 4 meV more in the first or 8 meV in the second, and that gain is counted. One that runs out of steps may have up to 50 meV left. The size correction (after Kumagai and Oba) uses a static permittivity of 7.4 to 9.0 by axis.", "Where Ag has a partly filled d or f shell, its levels are less sure, since its structures and spins are r²SCAN's, and a hybrid too can misplace such a shell.", "Only a few of its possible places were calculated, so a lower one may have been missed. Only the nearest neighbours are listed, so longer bonds may be left out.", "A shallow level's depth isn't the hybrid's own, since the model takes its mass and permittivity from the study in r²SCAN.", "The remaining notes are on the crystal's structure and ground state.", "r²SCAN puts Cu's and Ag's filled d levels too high, so such a compound's gap is typically 0.8 to 1.5 eV too narrow, and can close."], "values": {"host_band_gap_eV": 1.62, "stable_charges": [1, 0], "transition_levels": [{"charges": "+1/0", "above_valence_band_eV": 1.56, "below_conduction_band_eV": 0.06, "kind": "shallow donor"}]}, "structure": {"cell": {"a": 3.284, "c": 18.951}, "sites": [["Ag", "3a", 0, 0, 0], ["In", "3b", 0, 0, 0.5], ["O", "6c", 0, 0, 0.11]], "relaxed_in": "r²SCAN", "starting_structure": "a measured one from the Crystallography Open Database"}, "ground_state": {"method": "r²SCAN", "program": "our DFT code", "energy_above_hull_meV_per_atom": 0, "magnetic_order": "none"}, "notes_on_the_results": {"notes": ["VASP then ran HSE06 on two of the defect's structures and on the perfect cell, with the atoms held. Those are the states that were stable in r²SCAN or might become so, and the hybrid hasn't tested any other charge. The valence-band top is the perfect cell's highest level, moved by r²SCAN's step from its k-point to the true top, and the gap of 1.6 eV is HSE06's by our DFT code.", "As the Fermi level rises through the gap, the defect's charge goes from +1 to 0. (+1/0) is shallow: no deeper state of its electron was found, and a hydrogen-like model with a calculated band mass of 0.32 free-electron masses binds it by roughly 0.062 eV. No negative state was found to be stable in the gap.", "Counting from the valence-band top, the study from r²SCAN's energies, in the same gap, has (+1/0) shallow, about 0.062 eV from its own band's edge by a hydrogen-like model.", "At a charge of +1, it has 4 O at 2.38 to 2.83 Å and 3 Ag at 2.58 to 2.64 Å, and one Ag atom has moved 1.0 Å away from it."]}, "run_times": {"this_property": ["Our DFT code, r²SCAN single point (4 atoms, 196 k-points): 3 s on 4 vCPUs (AMD EPYC).", "Our DFT code, HSE06 single point with band energies (4 atoms, 256 k-points, bands at 3 k-points): 82 s on 16 vCPUs (Intel Xeon).", "Our DFT code, r²SCAN single point with band energies (4 atoms, 432 k-points, bands at 4 k-points): 4 s on 4 vCPUs (Intel Xeon).", "Our DFT code, r²SCAN DFPT Γ-point phonons, permittivity and Born charges with their ground state (4 atoms, 256 k-points, 256-point k-mesh for the field's response in a reduced basis): 5.4 min on 4 vCPUs (Intel Xeon).", "pydefect, finite-size charge corrections, 9 runs: 2 s each on 4 vCPUs (AMD EPYC), summing to 18 s.", "Its runs, timed or not, include those on the perfect crystal, and the semilocal search for the defect's structures."]}}